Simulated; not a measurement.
{"formula": "CsRb2CaCl5", "space_group": "Immm", "property": "orbital make-up of the electronic states", "method": {"name": "r²SCAN+rVV10, with Löwdin's projections of the states", "program": "our DFT code", "known_error": "In our tests on 61 crystals, our DFT code and VASP agreed within 0.05 eV on a centre and 1 point on a share nine times in ten, but another choice of orbitals often changes a share by 10 to 60% of itself, and typically moves a centre by 0.1 eV, or by 0.3 for an early metal's d and 0.7 for a metal's p."}, "notes": ["Our DFT code projects the states on free atoms' orbitals, made orthogonal by Löwdin's method, and our own script averages over energy, so counts and shares are approximate.", "A shell's centre is the mean energy of the middle 80% of its filled states, over all its element's atoms, and its marks are the means around their 10% and 90% points. Its count includes its share of the bonds, so a formally empty shell has one too.", "Energies are from the valence-band top, and states are counted down to −17 eV. A shell may have gaps between its marks, so its centre is a mean and needn't be a level. Weight in a distant band can pull a mark far out, and the centre too.", "The shares of the highest filled and the lowest empty state are means over any states that are degenerate with them. Those within 0.3 eV can differ, since a flatter band nearby can outweigh that state.", "The empty d shell of Ca is projected on for the shares, and not for the counts.", "The empty d shell of Cs isn't projected on, so the other atoms' shares take in part of that weight.", "The d shell of Ca is wide enough to take in part of the neighbours' states, so its weight in the filled states can be too high.", "These states are calculated without spin–orbit coupling, which would split Cs 5p and Rb 4p.", "The remaining notes are on the crystal's structure and ground state.", "The gap of a halide in r²SCAN+rVV10 is typically 25 to 35% too narrow, by our tests."], "caution": "Some of these results are doubtful; see the notes after them.", "structure": {"cell": {"a": 5.22, "b": 7.587, "c": 15.527}, "sites": [["Cs", "2a", 0, 0, 0], ["Rb", "4j", 0.5, 0, 0.2922], ["Ca", "2c", 0.5, 0.5, 0], ["Cl", "2d", 0.5, 0, 0.5], ["Cl", "8l", 0, 0.2464, 0.3728]], "relaxed_in": "r²SCAN+rVV10", "starting_structure": "a calculated one from the Alexandria database"}, "values": {"filled_shells": {"Cs 5p": {"electrons_per_atom": 6.0, "centre_eV": -6.23, "lower_mark_eV": -6.3, "upper_mark_eV": -6.1}, "Rb 4p": {"electrons_per_atom": 6.0, "centre_eV": -8.57, "lower_mark_eV": -8.6, "upper_mark_eV": -8.5}, "Cl 3p": {"electrons_per_atom": 5.8, "centre_eV": -0.89, "lower_mark_eV": -1.8, "upper_mark_eV": -0.3}}, "shares_within_0.3_eV_of_the_valence_band_top_percent": {"Cl 3p": 99, "the rest": 1}, "shares_within_0.3_eV_of_the_conduction_band_bottom_percent": {"Cl 3p": 2, "Ca 3d": 1, "the rest": 97}, "shares_of_the_highest_filled_state_percent": {"Cl 3p": 99, "the rest": 1}, "shares_of_the_lowest_empty_state_percent": {"Ca 3d": 1, "the rest": 99}}, "ground_state": {"method": "r²SCAN+rVV10", "program": "our DFT code", "energy_above_hull_meV_per_atom": 24, "magnetic_order": "none"}, "notes_on_the_results": {"notes": ["The highest energy at which Cs 5p holds most of the states is −6.10 eV, and the next band begins 3.45 eV above that. The highest energy at which Rb 4p holds most of the states is −8.45 eV, and the next band begins 2.15 eV above that.", "The rest of the states lies in shells that aren't named, such as most elements' outer s, or in no orbital, as between the atoms. At the conduction-band bottom it is so large that the named shells are a poor description. Most metals' empty p shells aren't projected on, so their neighbours' counts and shares take in part of that weight."]}, "run_times": {"this_property": ["Our DFT code, r²SCAN+rVV10 single point with density of states, 2 runs (9 atoms, 5×5×5 k-mesh, 11×11×11 k-mesh for the density of states): 34 to 38 s each on 16 vCPUs (Intel Xeon).", "Of these, the runs added for the analysis of the shells (methods run: r²SCAN+rVV10) used 9.1 vCPU-minutes.", "Of these, the runs added for the analysis of the band edges (methods run: r²SCAN+rVV10) used 10 vCPU-minutes.", "A calculation may also rest on runs that weren't added for it."]}}